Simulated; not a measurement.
{"formula": "Sc3Co7Ni2", "space_group": "R-3m", "property": "magnetic ground state among collinear orders", "method": {"name": "r²SCAN", "program": "dft", "known_error": "On metals of V to Ni other than oxides and halides in our tests, it told rightly whether a magnet has a net moment or is an antiferromagnet in 82 of 96, made strong magnets' net moments 14% too large on average, and gave moments to 13 of 22 that have no magnetic order. Its competing phases and elements may have used any of our builds. Put on one zero, their energies agreed within 0.13 meV per atom in nine of ten, but about one magnetic run in fifty ended in another state."}, "notes": ["The moments are spins alone, and a site's is that within a sphere whose radius is about 0.4 of its atom's shortest bond.", "A label such as Sc1 counts that element's sites, in the structure's order.", "Moments that are too large can reverse the polarisation's sign, as they do in iron.", "r²SCAN puts the magnetic metals Cr, Fe and Co too low in energy beside many of their compounds, so one that has been made can seem unstable, most of all where that element is among its competing phases.", "In our tests r²SCAN made most magnetic metals' net moments too large, a few by over half. A weak moment can be several times too large, and even a large one may not be real."], "caution": "Some of these results are doubtful; see the notes after them.", "structure": {"cell": {"a": 4.773, "c": 24.009}, "sites": [["Sc", "3a", 0, 0, 0], ["Sc", "6c", 0, 0, 0.1404], ["Co", "3b", 0, 0, 0.5], ["Co", "18h", 0.1664, 0.8336, 0.2503], ["Ni", "6c", 0, 0, 0.3332]], "relaxed_in": "r²SCAN", "starting_structure": "a calculated one from the Alexandria database"}, "values": {"magnetic_order": "ferromagnetic", "kind_of_order_is_decided_in_this_method": true, "net_moment_μB_per_formula_unit": 9.83, "magnetisation_T": 0.73, "site_moments_μB": {"Sc1": -0.3, "Sc2": -0.4, "Co1": 1.61, "Co2": 1.71, "Ni": 0.46}, "spin_polarisation_at_fermi_level_percent": -54, "list_of_orders": [{"order": "parallel spins", "energy_meV_per_magnetic_atom": 0}, {"order": "spins opposed in none of the Co2–Co2 pairs at 2.39 Å, none of the Co1–Co2 pairs at 2.44 Å and all of the Co2–Co2 pairs at 3.99 Å", "energy_meV_per_magnetic_atom": 26}, {"order": "spins opposed in none of the Co2–Co2 pairs at 2.39 Å, half of the Co1–Co2 pairs at 2.44 Å and all of the Co2–Co2 pairs at 3.99 Å", "energy_meV_per_magnetic_atom": 62}]}, "ground_state": {"method": "r²SCAN", "program": "dft", "energy_above_hull_meV_per_atom": 38}, "notes_on_the_results": {"notes": ["By their coarse meshes of k-points, the list's energies can be several meV off.", "The polarisation is averaged over about 0.1 eV, and is negative since it favours the minority spin.", "The opposed moments on Sc are too small to count in the order's name, and over 0.5 μB they would make it ferrimagnetic.", "This is the lowest state found from 14 collinear starts. The list's distances and energies, per Co, are from rougher runs with fewer k-points, on the structure relaxed from parallel spins. With the two compared states relaxed and with the full k-points, the best other state lies 26 meV per Co higher. The list leaves out further states, from +101 up."]}}